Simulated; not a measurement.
{"formula": "Cu4MnCl6F", "space_group": "F-43m", "property": "relaxed structure and formation energy", "method": {"name": "r²SCAN+U (U = 1.7 eV on Mn)", "program": "dft", "known_error": "On oxides and halides with a U in our tests, it missed measured formation enthalpies by 0.03 eV per atom and volumes by 1% on average. Its competing phases and elements may have used any of our builds. Put on one zero, their energies agreed within 0.13 meV per atom in nine of ten, but about one magnetic run in fifty ended in another state."}, "notes": ["A learned potential took the relaxation's first steps, and DFT finished it. No distortion of lower symmetry was looked for, except any that an order of spins or orbitals brings, so the crystal may be unstable against one.", "The hull is built from a list of measured and predicted phases of these elements, in the same method. Most of those were relaxed by a learned potential and then loosely by DFT, which in a few left the potential's cell as it was.", "The energies of the metals with a U, and of O₂, F₂ and Cl₂, each have a shift that is fitted to measured formation enthalpies.", "In our tests on fluorides of Cr and Co, the method favoured the metal's higher valence by about 0.2 eV per metal atom, which bears on the energy above the hull.", "The states at the Fermi level are averaged over about 0.1 eV.", "The formation energy is relative to fcc Cu, Mn's fitted energy, Cl₂'s fitted energy and F₂'s fitted energy.", "Our list of phases has no other structure of this formula, so none was compared.", "r²SCAN binds monovalent Cu in halides too weakly against divalent Cu and the metal, by 0.3 to 0.5 eV for each Cu atom in our tests against measurement. So it makes the real CuCl, CuBr and CuI unstable, and halides with less Cu too stable.", "r²SCAN+U can choose the wrong magnetic order, or give one to a crystal that really has none."], "caution": "Some of these results are doubtful; see the notes after them.", "values": {"formation_energy_eV_per_atom": -0.956, "energy_above_hull_meV_per_atom": 113, "band_gap_eV": 0.0, "states_at_fermi_level_per_eV_per_atom": 0.67, "unenhanced_sommerfeld_coefficient_mJ_per_K2_per_mol_of_atoms": 1.57, "density_g_per_cm3": 3.35, "volume_Å3_per_atom": 22.32, "magnetic_order": "ferromagnetic", "kind_of_order_is_decided_in_this_method": true, "net_moment_μB_per_formula_unit": 4.0, "dimensions_of_bonding": 3, "is_polar": false, "nearest_neighbours_Å": {"Cu–F": 2.14, "Cu–Cl": 2.27, "Mn–Cl": 2.5}, "neighbours": {"Cu": "1 F at 2.14 Å and 3 Cl at 2.27 Å [CuFCl₃ tetrahedron]", "Mn": "6 Cl at 2.50 Å [MnCl₆ octahedron]", "Cl": "2 Cu at 2.27 Å (111° apart) and 1 Mn at 2.50 Å", "F": "4 Cu at 2.14 Å"}, "shortest_distances_of_other_pairs_Å": {"Cu–Cu": 3.49}, "lowest_mixture_of_other_formulas": [{"formula": "Cu3Cl4", "space_group": "I-42m", "share_of_atoms": 0.729, "formation_energy_eV_per_atom": -0.68, "structure_is_from": "OQMD"}, {"formula": "MnCl2", "space_group": "R-3m", "share_of_atoms": 0.125, "formation_energy_eV_per_atom": -1.637, "structure_is_from": "the Materials Project"}, {"formula": "MnF2", "space_group": "P4_2/mnm", "share_of_atoms": 0.125, "formation_energy_eV_per_atom": -2.953, "structure_is_from": "the Materials Project"}, {"formula": "Cu", "share_of_atoms": 0.021}], "energy_above_that_mixture_meV_per_atom": 113}, "structure": {"cell": {"a": 10.232}, "sites": [["Cu", "16e", 0.3706, 0.3706, 0.3706], ["Mn", "4a", 0, 0, 0], ["Cl", "24f", 0.2447, 0, 0], ["F", "4c", 0.25, 0.25, 0.25]], "relaxed_in": "r²SCAN+U (U = 1.7 eV on Mn)", "before_relaxation": {"source": "a calculated one, made by putting other elements into a structure from the Materials Project or the Crystallography Open Database and relaxing it with the learned potential PET-OMat", "space_group": "F-43m", "cell": {"a": 10.249}, "sites": [["Cu", "16e", 0.3729, 0.3729, 0.3729], ["Mn", "4a", 0, 0, 0], ["Cl", "24f", 0.2415, 0, 0], ["F", "4c", 0.25, 0.25, 0.25]]}}, "notes_on_the_results": {"notes": ["Through its 3 Cl and 1 F, Cu shares corners with 6 Cu (Cu–F/Cl–Cu 109 to 111°) and 3 Mn. Through its 6 Cl, Mn shares corners with 12 Cu.", "The Mn ions lie on a symmetry axis and, by a rough count from the net moment, may have their d level partly filled. Uniform strains that split it led to no clearly lower state, but no run started from a Jahn–Teller distortion that alternates from ion to ion. So r²SCAN+U could have missed a gap that needs such a distortion, or an order of the orbitals or charges.", "Occupations of the d shells' natural orbitals, out of 1 for each spin, with U = 1.7 eV on Mn: Mn, majority 1.00 × 3, 0.98 × 2 and minority 0.10 × 2, 0.03 × 3.", "The electrons with a U may settle in several states, and this is the lowest that a search found in this cell.", "Its Fermi level lies less than 0.1 eV below a gap of about 1.8 eV, with 1 hole between them for every 12 atoms.", "The crystal comes out as a metal with its U, which suits insulators: a U favours moments, and an order of charges or orbitals that would open a gap can be missed."]}, "run_times": {"relaxation_and_ground_state": ["r²SCAN+U single point, 19 runs (12 atoms, spin-polarised): from 7 s (3×3×3 k-mesh, light settings) to 30 s (4×4×4 k-mesh, light settings) on 4 vCPUs, summing to 5.8 min.", "r²SCAN+U single point, 9 runs (spin-polarised): from 10 s (24 atoms, 64 k-points, light settings) to 47 s (24 atoms, 256 k-points) on 16 vCPUs, summing to 3.6 min.", "r²SCAN+U search for the lowest filling of the orbitals, 2 runs (12 atoms, 2×2×2 k-mesh, spin-polarised, light settings): 6 s each on 4 vCPUs (AMD EPYC).", "r²SCAN+U relaxation, 2 runs (spin-polarised): 22 s (12 atoms, 6×6×6 k-mesh, 5 steps) and 53 s (24 atoms, 108 k-points, 6 steps) on 16 vCPUs (Intel Xeon).", "r²SCAN+U single point with band energies, 2 runs (12 atoms, 8×8×8 k-mesh, spin-polarised): 14 s (bands at 2 k-points) and 39 s (bands at 47 k-points) on 16 vCPUs (Intel Xeon).", "Together these used 1.9 vCPU-hours."]}}